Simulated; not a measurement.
{"series": "N going under Ti₅Si₃(0001)", "what_changes": "the coverage", "about": "These values are gathered from the members' own records, and the series may have further members that aren't given here. A pair of members is compared in the methods that have both. The methods disagree on it if two put it in opposite orders, each by more than any stated margin, and it's otherwise too close to tell if one is within that margin. Signs are counted likewise. A percentage is null where the mean size is within the margin. Agreement between methods doesn't show that they're right.", "quantities": [{"quantity": "the shallow state's energy over that on the face, in eV", "methods_and_checks": ["Plane-wave PAW DFT in VASP 6.6.1, with its usual datasets at 450 eV. rev-vdW-DF2 made the structures, from the proposals of the learned potential PET-MAD. RPBE, BEEF-vdW and r²SCAN+rVV10 are single points on those, with all lengths scaled to each one's own lattice. The face is an ideal one, in a small cell with no other defect, and energies are electronic unless they say otherwise. The shallow zone is the first 2 to 3 Å under the face, and the deep one the next as many. The values are for one atom going under, while any others stay on the face. Our check against measurements, mostly quoted ones, had only lone atoms in pure metals, with no halogen and only two on a lattice site. It added the interstitials' zero-point energies. For the deepest H's energy against the enthalpy of solution in the bulk, in 14 cases (H), rev-vdW-DF2 was off by a mean 0.11 eV (24% of their mean size), and by 21% in the changes between them, which met our mark. The first figure is 42% in RPBE, 52% in BEEF-vdW and 23% in r²SCAN+rVV10. For the face's state against the deepest, beside the enthalpy of segregation, in 15 cases (C, S, Si and H), rev-vdW-DF2 was off by a mean 0.29 eV (23% of their mean size), and by 56% in the changes between them, which missed our mark. The first figure is 25% in RPBE, 25% in BEEF-vdW and 30% in r²SCAN+rVV10. Those on a lattice site were off by 0.70 eV (50%) and 0.75 eV (79%), against measurements that we had marked beforehand as weak. For the barriers against measured ones, most of which are of diffusion in the bulk and were set beside the inner hop's, in 15 cases (C, H, N and O), rev-vdW-DF2 was off by a mean 0.24 eV (18% of their mean size), and by 34% in the changes between them, which missed our mark. The first figure is 17% in RPBE, 19% in BEEF-vdW and 19% in r²SCAN+rVV10."], "members": [{"member": "2.1 on each nm²", "rev-vdW-DF2": -1.81, "RPBE": -1.38, "BEEF-vdW": -1.56, "r²SCAN+rVV10": -1.79}, {"member": "4.2 on each nm²", "note": "The state on the face isn't the lowest that was found. A structure with one of the layer's guests under the face lies 2.63 eV lower, in rev-vdW-DF2 on the structures' mesh, and such structures weren't sought for themselves. The top before the shallow state has a whole plane of the film shifted sideways by 0.4 Å, so its energy may depend on the slab's size. The top before the shallow state may be too high, as another route couldn't be settled in DFT. Its proposed saddle didn't converge. The top before the shallow state is mainly a motion of other atoms than the one that goes in, so its prefactors are rough.", "rev-vdW-DF2": -2.62, "RPBE": -2.25, "BEEF-vdW": -2.38, "r²SCAN+rVV10": -2.6}, {"member": "10.4 on each nm²", "note": "The state on the face isn't the lowest that was found. A structure with one of the layer's guests under the face lies 3.66 eV lower, in rev-vdW-DF2 on the structures' mesh, and such structures weren't sought for themselves. The shallow state isn't the lowest that was found. A structure with one of the layer's guests under the face lies 0.48 eV lower, in rev-vdW-DF2 on the structures' mesh, and such structures weren't sought for themselves. The deep state isn't the lowest that was found. A structure with one of the layer's guests under the face lies 1.32 eV lower, in rev-vdW-DF2 on the structures' mesh, and such structures weren't sought for themselves. The top before the shallow state is mainly a motion of other atoms than the one that goes in, so its prefactors are rough. The top before the deep state has a minimum on its outer side that lies 0.24 eV under that side's state, so the barrier from there is that much higher.", "rev-vdW-DF2": -3.62, "RPBE": -2.91, "BEEF-vdW": -3.2, "r²SCAN+rVV10": -3.37}], "agreement": {"margin": 0.05, "all methods": {"on_each_member's_sign": {"agree": 3, "disagree": 0}, "on_each_pair's_order": {"agree": 3, "disagree": 0}}, "RPBE against rev-vdW-DF2": {"on_each_member's_sign": {"agree": 3, "disagree": 0}, "on_each_pair's_order": {"agree": 3, "disagree": 0}, "mean_difference": 0.503, "mean_absolute_difference_as_percent_of_the_mean_size": 18.8, "mean_absolute_difference_in_changes_between_members_as_percent_of_their_mean_size": 18.8}, "BEEF-vdW against rev-vdW-DF2": {"on_each_member's_sign": {"agree": 3, "disagree": 0}, "on_each_pair's_order": {"agree": 3, "disagree": 0}, "mean_difference": 0.303, "mean_absolute_difference_as_percent_of_the_mean_size": 11.3, "mean_absolute_difference_in_changes_between_members_as_percent_of_their_mean_size": 9.9}, "r²SCAN+rVV10 against rev-vdW-DF2": {"on_each_member's_sign": {"agree": 3, "disagree": 0}, "on_each_pair's_order": {"agree": 3, "disagree": 0}, "mean_difference": 0.0967, "mean_absolute_difference_as_percent_of_the_mean_size": 3.6, "mean_absolute_difference_in_changes_between_members_as_percent_of_their_mean_size": 12.7}}}, {"quantity": "the deep state's energy over that on the face, in eV", "methods_and_checks": ["Plane-wave PAW DFT in VASP 6.6.1, with its usual datasets at 450 eV. rev-vdW-DF2 made the structures, from the proposals of the learned potential PET-MAD. RPBE, BEEF-vdW and r²SCAN+rVV10 are single points on those, with all lengths scaled to each one's own lattice. The face is an ideal one, in a small cell with no other defect, and energies are electronic unless they say otherwise. The shallow zone is the first 2 to 3 Å under the face, and the deep one the next as many. The values are for one atom going under, while any others stay on the face. Our check against measurements, mostly quoted ones, had only lone atoms in pure metals, with no halogen and only two on a lattice site. It added the interstitials' zero-point energies. For the deepest H's energy against the enthalpy of solution in the bulk, in 14 cases (H), rev-vdW-DF2 was off by a mean 0.11 eV (24% of their mean size), and by 21% in the changes between them, which met our mark. The first figure is 42% in RPBE, 52% in BEEF-vdW and 23% in r²SCAN+rVV10. For the face's state against the deepest, beside the enthalpy of segregation, in 15 cases (C, S, Si and H), rev-vdW-DF2 was off by a mean 0.29 eV (23% of their mean size), and by 56% in the changes between them, which missed our mark. The first figure is 25% in RPBE, 25% in BEEF-vdW and 30% in r²SCAN+rVV10. Those on a lattice site were off by 0.70 eV (50%) and 0.75 eV (79%), against measurements that we had marked beforehand as weak. For the barriers against measured ones, most of which are of diffusion in the bulk and were set beside the inner hop's, in 15 cases (C, H, N and O), rev-vdW-DF2 was off by a mean 0.24 eV (18% of their mean size), and by 34% in the changes between them, which missed our mark. The first figure is 17% in RPBE, 19% in BEEF-vdW and 19% in r²SCAN+rVV10."], "members": [{"member": "2.1 on each nm²", "rev-vdW-DF2": -1.7, "RPBE": -1.27, "BEEF-vdW": -1.46, "r²SCAN+rVV10": -1.67}, {"member": "4.2 on each nm²", "note": "The state on the face isn't the lowest that was found. A structure with one of the layer's guests under the face lies 2.63 eV lower, in rev-vdW-DF2 on the structures' mesh, and such structures weren't sought for themselves. The top before the shallow state has a whole plane of the film shifted sideways by 0.4 Å, so its energy may depend on the slab's size. The top before the shallow state may be too high, as another route couldn't be settled in DFT. Its proposed saddle didn't converge. The top before the shallow state is mainly a motion of other atoms than the one that goes in, so its prefactors are rough.", "rev-vdW-DF2": -3.32, "RPBE": -2.87, "BEEF-vdW": -3.0, "r²SCAN+rVV10": -3.28}, {"member": "10.4 on each nm²", "note": "The state on the face isn't the lowest that was found. A structure with one of the layer's guests under the face lies 3.66 eV lower, in rev-vdW-DF2 on the structures' mesh, and such structures weren't sought for themselves. The shallow state isn't the lowest that was found. A structure with one of the layer's guests under the face lies 0.48 eV lower, in rev-vdW-DF2 on the structures' mesh, and such structures weren't sought for themselves. The deep state isn't the lowest that was found. A structure with one of the layer's guests under the face lies 1.32 eV lower, in rev-vdW-DF2 on the structures' mesh, and such structures weren't sought for themselves. The top before the shallow state is mainly a motion of other atoms than the one that goes in, so its prefactors are rough. The top before the deep state has a minimum on its outer side that lies 0.24 eV under that side's state, so the barrier from there is that much higher.", "rev-vdW-DF2": -3.62, "RPBE": -2.93, "BEEF-vdW": -3.19, "r²SCAN+rVV10": -3.37}], "agreement": {"margin": 0.05, "all methods": {"on_each_member's_sign": {"agree": 3, "disagree": 0}, "on_each_pair's_order": {"agree": 3, "disagree": 0}}, "RPBE against rev-vdW-DF2": {"on_each_member's_sign": {"agree": 3, "disagree": 0}, "on_each_pair's_order": {"agree": 3, "disagree": 0}, "mean_difference": 0.523, "mean_absolute_difference_as_percent_of_the_mean_size": 18.2, "mean_absolute_difference_in_changes_between_members_as_percent_of_their_mean_size": 13.5}, "BEEF-vdW against rev-vdW-DF2": {"on_each_member's_sign": {"agree": 3, "disagree": 0}, "on_each_pair's_order": {"agree": 3, "disagree": 0}, "mean_difference": 0.33, "mean_absolute_difference_as_percent_of_the_mean_size": 11.5, "mean_absolute_difference_in_changes_between_members_as_percent_of_their_mean_size": 9.9}, "r²SCAN+rVV10 against rev-vdW-DF2": {"on_each_member's_sign": {"agree": 3, "disagree": 0}, "on_each_pair's_order": {"agree": 3, "disagree": 0}, "mean_difference": 0.107, "mean_absolute_difference_as_percent_of_the_mean_size": 3.7, "mean_absolute_difference_in_changes_between_members_as_percent_of_their_mean_size": 11.5}}}, {"quantity": "the barrier from the shallow state to the deep state, in eV", "methods_and_checks": ["Plane-wave PAW DFT in VASP 6.6.1, with its usual datasets at 450 eV. rev-vdW-DF2 made the structures, from the proposals of the learned potential PET-MAD. RPBE, BEEF-vdW and r²SCAN+rVV10 are single points on those, with all lengths scaled to each one's own lattice. The face is an ideal one, in a small cell with no other defect, and energies are electronic unless they say otherwise. The shallow zone is the first 2 to 3 Å under the face, and the deep one the next as many. The values are for one atom going under, while any others stay on the face. Our check against measurements, mostly quoted ones, had only lone atoms in pure metals, with no halogen and only two on a lattice site. It added the interstitials' zero-point energies. For the deepest H's energy against the enthalpy of solution in the bulk, in 14 cases (H), rev-vdW-DF2 was off by a mean 0.11 eV (24% of their mean size), and by 21% in the changes between them, which met our mark. The first figure is 42% in RPBE, 52% in BEEF-vdW and 23% in r²SCAN+rVV10. For the face's state against the deepest, beside the enthalpy of segregation, in 15 cases (C, S, Si and H), rev-vdW-DF2 was off by a mean 0.29 eV (23% of their mean size), and by 56% in the changes between them, which missed our mark. The first figure is 25% in RPBE, 25% in BEEF-vdW and 30% in r²SCAN+rVV10. Those on a lattice site were off by 0.70 eV (50%) and 0.75 eV (79%), against measurements that we had marked beforehand as weak. For the barriers against measured ones, most of which are of diffusion in the bulk and were set beside the inner hop's, in 15 cases (C, H, N and O), rev-vdW-DF2 was off by a mean 0.24 eV (18% of their mean size), and by 34% in the changes between them, which missed our mark. The first figure is 17% in RPBE, 19% in BEEF-vdW and 19% in r²SCAN+rVV10."], "members": [{"member": "2.1 on each nm²", "rev-vdW-DF2": 3.4, "RPBE": 3.18, "BEEF-vdW": 3.34, "r²SCAN+rVV10": 3.59}, {"member": "4.2 on each nm²", "note": "The state on the face isn't the lowest that was found. A structure with one of the layer's guests under the face lies 2.63 eV lower, in rev-vdW-DF2 on the structures' mesh, and such structures weren't sought for themselves. The top before the shallow state has a whole plane of the film shifted sideways by 0.4 Å, so its energy may depend on the slab's size. The top before the shallow state may be too high, as another route couldn't be settled in DFT. Its proposed saddle didn't converge. The top before the shallow state is mainly a motion of other atoms than the one that goes in, so its prefactors are rough.", "rev-vdW-DF2": 2.71, "RPBE": 2.48, "BEEF-vdW": 2.62, "r²SCAN+rVV10": 2.82}], "agreement": {"margin": 0.05, "all methods": {"on_each_member's_sign": {"agree": 2, "disagree": 0}, "on_each_pair's_order": {"agree": 1, "disagree": 0}}, "RPBE against rev-vdW-DF2": {"on_each_member's_sign": {"agree": 2, "disagree": 0}, "on_each_pair's_order": {"agree": 1, "disagree": 0}, "mean_difference": -0.225, "mean_absolute_difference_as_percent_of_the_mean_size": 7.4, "mean_absolute_difference_in_changes_between_members_as_percent_of_their_mean_size": 1.4}, "BEEF-vdW against rev-vdW-DF2": {"on_each_member's_sign": {"agree": 2, "disagree": 0}, "on_each_pair's_order": {"agree": 1, "disagree": 0}, "mean_difference": -0.075, "mean_absolute_difference_as_percent_of_the_mean_size": 2.5, "mean_absolute_difference_in_changes_between_members_as_percent_of_their_mean_size": 4.3}, "r²SCAN+rVV10 against rev-vdW-DF2": {"on_each_member's_sign": {"agree": 2, "disagree": 0}, "on_each_pair's_order": {"agree": 1, "disagree": 0}, "mean_difference": 0.15, "mean_absolute_difference_as_percent_of_the_mean_size": 4.9, "mean_absolute_difference_in_changes_between_members_as_percent_of_their_mean_size": 11.6}}}]}